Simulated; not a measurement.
{"formula": "Co5As2", "space_group": "P6_3cm", "property": "Bader charges", "method": {"name": "r²SCAN, with Bader's analysis of the density", "program": "our DFT code", "known_error": "In our tests on over 100 crystals, our DFT code's and VASP's mean charges of an element differed by 0.01 e in the median, and by about 0.3 e at most, in perchlorates, where our DFT code's match a calculation with all the electrons."}, "notes": ["Sites are numbered by element in the order of the structure's list, and are given only where an element's atoms differ by 0.05 e or more.", "A Bader charge is not an oxidation state: in a salt it's usually smaller, and in an alloy it also counts how the atoms share the space.", "Our own script averages the atoms' charges, and gives any maximum of the density on a bond between two like atoms of a non-metal or metalloid to those atoms.", "Electrons between the atoms, as in an electride, count as an atom's unless the density has a maximum there.", "The remaining notes are on the crystal's structure and ground state.", "r²SCAN puts the magnetic metals Cr, Fe and Co too low in energy beside many of their compounds, so one that has been made can seem unstable, most of all where that element is among its competing phases.", "r²SCAN can give a metal moments that are too large, or that the real one lacks, and can choose the wrong order."], "structure": {"cell": {"a": 6.76, "c": 12.276}, "sites": [["Co", "2a", 0, 0, 0], ["Co", "4b", "1/3", "2/3", 0.1378], ["Co", "6c", 0.2717, 0, 0.1706], ["Co", "6c", 0.3133, 0, 0.3741], ["Co", "6c", 0.3669, 0, 0.9738], ["Co", "6c", 0.362, 0, 0.7675], ["As", "2a", 0, 0, 0.3049], ["As", "4b", "1/3", "2/3", 0.3346], ["As", "6c", 0.3311, 0, 0.5677]], "relaxed_in": "r²SCAN", "starting_structure": "a calculated one from the Materials Project"}, "values": {"mean_charges_e": {"Co": 0.14, "As": -0.35}, "charges_of_unlike_sites_e": {"Co1": 0.03, "Co2": 0.1, "Co3": 0.24, "Co4": 0.02, "Co5": 0.29, "Co6": 0.08, "As1": -0.32, "As2": -0.26, "As3": -0.42}, "mean_basin_volumes_Å3": {"Co": 10.5, "As": 14.3}}, "ground_state": {"method": "r²SCAN", "program": "our DFT code", "energy_above_hull_meV_per_atom": 134, "magnetic_order": "ferromagnetic"}, "run_times": {"this_property": ["Our DFT code, r²SCAN single point with Bader charges (42 atoms, 256 k-points, spin-polarised): 10 min on 16 vCPUs (AMD EPYC)."]}}